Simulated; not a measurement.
{"material": "amorphous As₇Sb₇Te₈₆", "nominal_atomic_percent": {"As": 7.0, "Sb": 7.0, "Te": 86.0}, "how_its_cells_were_made": "A learned potential (a NEP) cooled 6 melts of about 100 atoms (starting temperature 1200 K) at 0.7 to 2.1 K/ps, under 0.3 GPa, and another, PET-MAD, annealed them. VASP, in r²SCAN+rVV10 without spin, then relaxed each glass's atoms and volume at 0 K. The melts were cooled under a load, which was chosen to bring six trial glasses near their measured densities. So fast a quench leaves more disorder than a real glass has, and the composition may really crystallise or unmix.", "cell": "Number 4 of 6. One cell's values scatter about the glass's.", "atoms_in_the_cell": {"As": 7, "Sb": 7, "Te": 86}, "structure": {"method": "A learned potential's quench, last relaxed in r²SCAN+rVV10 by our DFT code.", "cubic_cell_side_angstrom": 15.321, "positions_angstrom": {"As": [[9.47, 9.31, 12.26], [2.0, 1.91, 14.8], [9.52, 14.86, 14.13], [0.88, 11.17, 7.71], [8.85, 0.07, 1.16], [3.6, 7.73, 8.08], [1.5, 3.45, 12.93]], "Sb": [[5.3, 8.15, 3.6], [2.62, 14.22, 6.54], [11.27, 13.1, 4.72], [1.65, 5.02, 1.79], [12.61, 15.13, 10.49], [7.15, 14.96, 7.96], [9.32, 12.57, 10.69]], "Te": [[11.97, 8.8, 12.07], [12.88, 10.33, 6.34], [5.85, 7.09, 11.78], [0.73, 15.06, 13.77], [0.1, 2.7, 1.1], [8.56, 11.14, 5.16], [10.8, 3.91, 15.19], [5.66, 13.94, 0.88], [8.73, 11.74, 2.28], [11.11, 1.04, 2.14], [15.25, 6.74, 11.33], [3.75, 13.11, 2.82], [3.14, 13.71, 12.99], [7.64, 3.11, 4.53], [12.62, 8.54, 8.43], [5.11, 1.29, 1.7], [7.05, 2.92, 10.23], [6.95, 0.02, 13.55], [9.42, 4.46, 10.3], [2.74, 9.57, 11.24], [9.73, 0.23, 4.45], [0.25, 9.57, 12.48], [5.63, 2.17, 6.2], [11.92, 12.25, 8.88], [14.35, 11.4, 10.66], [2.77, 5.84, 14.54], [1.99, 9.26, 1.77], [15.22, 4.81, 4.56], [7.6, 12.18, 8.48], [5.14, 4.42, 13.81], [13.31, 13.28, 12.64], [9.74, 0.03, 10.47], [9.14, 5.77, 2.4], [1.85, 15.12, 2.36], [13.96, 8.35, 4.59], [11.85, 9.36, 0.27], [5.74, 14.34, 5.55], [11.01, 14.35, 7.2], [9.47, 5.49, 7.73], [3.63, 6.11, 10.15], [6.85, 10.97, 14.11], [6.31, 9.35, 10.13], [4.25, 4.1, 2.95], [4.03, 9.62, 13.79], [15.19, 1.83, 6.05], [14.16, 5.55, 13.59], [3.09, 1.21, 8.2], [9.75, 3.05, 6.37], [14.0, 13.84, 4.13], [11.92, 6.08, 2.47], [10.92, 10.04, 2.79], [0.35, 1.6, 11.27], [9.84, 2.43, 13.05], [12.61, 4.01, 4.17], [12.66, 13.44, 1.37], [6.49, 6.82, 5.76], [8.98, 8.76, 9.77], [1.13, 8.62, 8.56], [2.09, 11.18, 5.34], [0.2, 7.49, 0.28], [11.35, 6.25, 13.58], [5.8, 6.06, 1.69], [9.5, 12.17, 14.63], [14.99, 14.43, 6.92], [0.28, 11.12, 3.11], [3.02, 5.71, 6.51], [3.86, 2.7, 12.02], [7.51, 2.32, 0.69], [13.98, 11.17, 0.28], [13.58, 6.52, 6.66], [4.92, 15.15, 9.78], [12.91, 0.32, 14.62], [8.73, 7.78, 4.4], [2.59, 7.47, 4.27], [5.44, 4.22, 8.45], [8.35, 7.13, 13.6], [12.51, 2.07, 7.95], [7.73, 8.79, 0.46], [2.34, 1.48, 4.56], [0.28, 4.14, 9.67], [2.45, 11.69, 14.8], [12.9, 4.5, 9.2], [12.63, 2.13, 12.28], [2.95, 12.38, 8.75], [6.57, 13.13, 11.89], [5.85, 11.44, 5.55]]}}, "density": {"method": "The volume that VASP's r²SCAN+rVV10 gave after the learned potential's quench.", "known_error": "It was about 4% under the measured density in 32 chalcogenide glasses and films.", "g_per_cm3": 5.7}, "thermal_conductivity": {"method": "Calculated by the harmonic theory of Allen and Feldman, in r²SCAN+rVV10 without spin, by our plane-wave PAW DFT code. That relaxed the cell's atoms again at its volume, to 0.003 eV/Å, and found its force constants by perturbation theory, at 300 eV and Γ. They were interpolated to 4×4×4 wavevectors. The long-ranged forces of the Born charges are left out in this cell, where the filled and empty levels at that k-point, which may be a defect's, lie within 0.5 eV, and the levels there are smeared by 0.05 eV. A mode's diffusivity sums its couplings to the others by the heat flux, and we gave that sum's delta function a Gaussian's standard deviation of 0.25 meV, which is four spacings of the lower half of the modes. The modes have Bose–Einstein statistics, and the structure is frozen at every temperature. Anharmonicity, the long free paths of sound waves, any electrons' heat and a film's interfaces are left out.", "known_error": "It usually reads low, and it failed its check on changes. For about 35 chalcogenide glasses and films at room temperature, it gave a median of about 0.75 of the measured value, and 0.6 to 1.15 for eight in ten. Most bulk selenides read about 0.7, as did Ge₂Sb₂Te₅, the best-measured film, while one laboratory's films and two Te-rich glasses mostly read high. It followed the changes among bulk Ge–Ga–Se glasses, but among like tellurides it did worse than assuming none. Other temperatures are unchecked, and many such glasses soften or crystallise below 600 K.", "cautions": ["Some of these results are doubtful; see the notes after them."], "at_300_k_w_per_m_k": 0.148, "along_x_y_and_z_at_300_k_w_per_m_k": [0.142, 0.153, 0.148], "by_temperature_w_per_m_k": {"100 K": 0.141, "150 K": 0.145, "200 K": 0.147, "250 K": 0.147, "300 K": 0.148, "400 K": 0.148, "500 K": 0.148, "600 K": 0.149}, "notes_on_the_results": {"cautions": ["In this cell, some interpolated modes away from Γ are imaginary, and are left out."]}}, "notes_on_the_results": {"remarks": ["2 of the 6 melts showed Bragg peaks at first, and ended amorphous only when cooled again, faster."]}, "run_times": ["r²SCAN+rVV10 relaxation, perturbation theory and Allen–Feldman sums in our DFT code (100 atoms): 3,393 s on 16 vCPUs (AMD EPYC)."]}